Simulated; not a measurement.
{"formula": "AgMnS2", "space_group": "Cm", "property": "orbital make-up of the electronic states", "method": {"name": "r²SCAN, with Löwdin's projections of the states", "program": "our DFT code", "known_error": "In our tests on 61 crystals, our DFT code and VASP agreed within 0.05 eV on a centre and 1 point on a share nine times in ten, but another choice of orbitals often changes a share by 10 to 60% of itself, and typically moves a centre by 0.1 eV, or by 0.3 for an early metal's d and 0.7 for a metal's p."}, "notes": ["Our DFT code projects the states on free atoms' orbitals, made orthogonal by Löwdin's method, and our own script averages over energy, so counts and shares are approximate.", "A shell's centre is the mean energy of the middle 80% of its filled states, over all its element's atoms, and its marks are the means around their 10% and 90% points. Its count includes its share of the bonds, so a formally empty shell has one too.", "Energies are from the Fermi level, and states are counted down to −12 eV, or −17 for S 3p. A shell may have gaps between its marks, so its centre is a mean and needn't be a level. Weight in a distant band can pull a mark far out, and the centre too.", "Densities of states are of both spins, and are converged to about 5%, except beside narrow peaks and in dips. Those at the Fermi level are averaged over about 0.1 eV, so beside a steep edge they take in its tail.", "The rest of the states lies in shells that aren't named, such as most elements' outer s, or in no orbital, as between the atoms. Most metals' empty p shells aren't projected on, so their neighbours' counts and shares take in part of that weight.", "The remaining notes are on the crystal's structure and ground state.", "Without a U, r²SCAN can turn an insulating sulfide or selenide with moments into a metal, as r²SCAN did GaV₄S₈ in our tests, though most such metals had no gap in HSE06 either.", "r²SCAN can give a metal moments that are too large, or that the real one lacks, and can choose the wrong order."], "caution": "The crystal's structure or ground state is in some doubt; see the notes after the results.", "values": {"filled_shells": {"Ag 4d": {"electrons_per_atom": 9.8, "centre_eV": -3.95, "lower_mark_eV": -5.2, "upper_mark_eV": -2.3}, "Mn 3d": {"electrons_per_atom": 5.2, "centre_eV": -3.47, "lower_mark_eV": -5.2, "upper_mark_eV": -1.5}, "S 3p": {"electrons_per_atom": 4.9, "centre_eV": -3.63, "lower_mark_eV": -5.9, "upper_mark_eV": -1.2}}, "states_at_the_fermi_level_per_eV_per_atom": 0.24, "mean_states_per_eV_per_atom_in_ranges_from_the_fermi_level": {"−1.5 to 0 eV": 0.35, "−0.3 to 0 eV": 0.2, "0 to 0.3 eV": 0.26, "0 to 1.5 eV": 0.2}, "shares_at_the_fermi_level_percent": {"S 3p": 54, "Mn 3d": 33, "Ag 4d": 5, "the rest": 8}, "states_at_the_fermi_level_per_eV_per_atom_of_its_element": {"Ag 4d": 0.046, "Mn 3d": 0.32, "S 3p": 0.26}}, "structure": {"cell": {"a": 6.054, "b": 3.626, "c": 6.821, "beta": 91.25}, "sites": [["Ag", "2a", 0, 0, 0], ["Mn", "2a", 0.2746, 0, 0.5355], ["S", "2a", 0.6003, 0, 0.7425], ["S", "2a", 0.9432, 0, 0.3487]], "relaxed_in": "r²SCAN", "starting_structure": "a calculated one from the Alexandria database"}, "ground_state": {"method": "r²SCAN", "program": "our DFT code", "energy_above_hull_meV_per_atom": 26, "magnetic_order": "antiferromagnetic"}, "notes_on_the_results": {"notes": ["Within 1.5 eV of the Fermi level the density of states, per eV and atom and averaged over about 0.1 eV, is highest (0.62) at the lower end of that range. Unaveraged, it is under 0.002, as in a gap or a very light band, from about +0.72 to +1.22 eV.", "The remaining notes are on the crystal's structure and ground state.", "The crystal's relaxation began in space group P3m1 with 4 atoms in the primitive cell, and didn't keep that symmetry.", "Against the structure on which the magnetic orders were first compared, the lowest one's relaxation strains the crystal by up to 2.5% and shifts atoms by up to 0.28 Å."]}, "run_times": {"this_property": ["Our DFT code, r²SCAN single point with density of states (8 atoms, 700 k-points, 4,332-point k-mesh for the density of states, spin-polarised): 6.8 min on 16 vCPUs (Intel Xeon)."]}}